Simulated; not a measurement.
{"subject": "Diffusion of one Pt adatom on bare β-Si₃N₄(0001)", "series": ["Adatoms on bare β-Si₃N₄(0001), in which the adatom changes", "Pt adatoms on bare faces of compounds and semiconductors, in which the substrate changes"], "substrate": "The cell has H₁₈N₆₀Si₄₅ and one adatom, in 13.16 × 13.16 Å at 120°, and is 22.8 Å high. The slab was cut from the bulk crystal, with five atomic planes. Its lowest layers are held at the bulk's places, and their cut bonds are capped with H. Its top was annealed with the learned potential PET-MAD-S 1.6, and r²SCAN+rVV10 then chose among several forms. Its lattice constants are r²SCAN+rVV10's. This is the cleaved face, whose threefold Si and twofold N atoms have states in the gap. The crystal's own narrow channels run straight through the slab, to its held back. So a structure in which the slab's atoms have moved far can count some of that gain as binding. The clean slab was relaxed in each semilocal method, also from one random shake, which found nothing lower by over 0.02 eV.", "method": {"r²SCAN+rVV10": "Plane-wave PAW in the DFT code, with a cutoff of 570 eV (the middle of a smooth one), 2 × 2 k-points centred on Γ, Gaussian smearing of 0.01 eV extrapolated to zero, and a dipole correction. Spin is collinear, with a free moment. Each site and saddle is converged to 0.03 eV/Å on DFT's own forces, and each saddle's DFT curvature along its path is negative or nearly zero, unless a doubt says otherwise. Forces had an SCF tolerance of 1e-6 eV an atom, which is looser than the default. Each energy had the default, and the program's search for lower electronic states.", "rev-vdW-DF2": "Converged in the same way in the same cell, with a cutoff of 510 eV. Its points began at r²SCAN+rVV10's, and it had no search of its own for other sites or paths.", "PBEsol": "Converged in the same way in the same cell, with a cutoff of 510 eV. Its points began at r²SCAN+rVV10's, and it had no search of its own for other sites or paths.", "HSE06+D3(BJ)": "Single points on r²SCAN+rVV10's structures, at 510 eV, with the search for lower electronic states. D3 has its published weights, under which its coefficients can jump along a path, so the barriers are HSE06's without it. Only each route's highest saddle was repeated.", "search": "The learned potential PET-MAD-S v1.6.0, corrected to this case's 26 r²SCAN+rVV10 points, proposed the structures. From 17 unlike places it found 2 sites and traced 4 paths between sites. Exchange with the surface's atoms isn't covered. Every energy here is DFT's, but which sites a saddle joins, and the stability of each point in other directions, rest on that corrected potential. Routes that stop at a minimum beneath the surface weren't sought.", "left_out": "The energies have no zero-point or thermal part, and no spin–orbit coupling. The cell is neutral, and the surface has no defects but those named."}, "known_errors": ["Against 87 measured barriers on flat faces, mostly of metals, r²SCAN+rVV10's median error is 26% (0.08 eV), more often too high than too low, which misses our mark of 20%. Between cases that share an adatom or a substrate and differ by over 0.1 eV, it has the right order in 169 of 186 pairs, with a mean error of 47% of the mean difference. The measurements have errors too, and those of different laboratories sometimes differ severalfold. Only 9 of them aren't on metals (Ge(001), Si(001), TiO2(110), graphene), and there the median error is 31% (0.09 eV), or 26% in PBEsol.", "Against 26 measured adsorption energies of metal atoms, nearly all on metals, r²SCAN+rVV10's median error is 26% (0.53 eV; always guessing the measured median gives 15%), and it binds too strongly in 21. That misses our mark of 10%.", "A harder search from other starts, begun on another potential, was made for 19 random cases of this sort (4 slower ones, on the less symmetric faces above all, had not ended, and may do worse). It changed 1 of 18 barriers by over 0.03 eV (+0.12 eV), and 3 more had a value in only one of the searches. Rearranged structures are only met by chance, and it met one over 0.1 eV below the usual search's lowest in 4 of those cases. In one its lowest site was 0.1 eV (3%) lower.", "Thicker or wider slabs of this sort weren't tried with an adatom."], "meanings": "An adsorption energy is from the clean slab and the free atom, and is negative where the atom binds. A barrier for hopping is the highest saddle on the lowest route that was found from the adatom's lowest site to a copy of it, less that site's energy. A structure counts as rearranged, and not as a site, if an atom of the slab has left its place, or if the adatom lies over 2 Å below where it would touch the slab from above (by covalent radii).", "energies_eV": {"barrier for hopping, in the easiest direction": {"r²SCAN+rVV10": 2.29, "rev-vdW-DF2": 2.208, "PBEsol": 2.505, "HSE06": 2.031}, "adsorption energy": {"r²SCAN+rVV10": -5.592, "rev-vdW-DF2": -5.533, "PBEsol": -6.091, "HSE06+D3(BJ)": -5.28}}, "agreement_between_methods": ["The barrier for hopping spans 0.474 eV among these 4 methods, or 21% of their mean size.", "The adsorption energy spans 0.811 eV among these 4 methods, or 14% of their mean size.", "They agree on the sign of each energy that more than one of them gives."], "rates_per_second": {"about": "At 25, 100, 250 and 400 °C, for crossing one copy of that saddle from the site that its barrier counts from, by transition-state theory with no tunnelling or recrossing. Every method takes r²SCAN+rVV10's prefactors, which treat the adatom alone, on a held slab, as a quantum harmonic oscillator. The prefactors haven't been checked against measurements, and an error of 0.1 eV in a barrier changes a rate 49-fold at 25 °C and 5.6-fold at 400 °C.", "hopping, in the easiest direction": {"prefactor": "3.7e12, 3.7e12, 3.7e12, 3.7e12 (from vibrations of 2.9, 3.3 and 4.7 THz at the site, and 2.2 and 5.7 THz across the saddle)", "r²SCAN+rVV10": "7.3e-27, 4.4e-19, 3.2e-10, 2.7e-5", "rev-vdW-DF2": "1.8e-25, 5.6e-18, 2.0e-9, 1.1e-4", "PBEsol": "1.7e-30, 5.5e-22, 2.7e-12, 6.5e-7", "HSE06": "1.7e-22, 1.4e-15, 1.0e-7, 2.3e-3", "fastest_over_slowest": "1.0e8, 2.5e6, 3.7e4, 3.5e3"}}, "routes_in_r²SCAN+rVV10": {"barrier for hopping, in the easiest direction": "Routes of this height span the whole plane. On the corrected potential one of them has 4 moves, of 3.0, 2.6, 3.0 and 0.5 Å, and advances by (6.6, -3.8) Å."}, "sites_and_saddles_in_r²SCAN+rVV10": {"lowest site": {"nearest_neighbours_A": "1 N at 2.14, 1 N at 2.30, 2 Si at 2.40", "height_over_the_clean_slab's_outermost_atom_A": 0.17, "most_displaced_atom_of_the_slab": "Si, by 0.35 Å", "adatom's_Bader_charge_e": -0.15, "adatom's_Hirshfeld_moment_muB": 0.0, "highest_filled_and_lowest_empty_level_at_the_sampled_k_points_from_the_vacuum_eV": {"r²SCAN+rVV10": [-6.03, -4.01], "HSE06+D3(BJ)": [-6.6, -3.63]}, "atoms_around_the_adatom_A": "Pt 0.00 0.00 0.00; N 1.91 -0.86 -0.45; N -0.61 2.18 -0.42; Si 0.89 -2.17 -0.48; Si 1.06 2.10 -0.49; N -2.05 -1.20 -0.40; N 1.78 1.51 -1.94; Si -3.00 0.09 -0.65; Si 2.42 -0.10 -1.89; N -0.06 -2.44 -1.91; Si -1.77 -2.16 -1.82; Si -1.50 2.45 -1.83; N -2.63 1.12 -1.93; N 1.87 -0.94 -3.34; N 1.84 -3.66 -0.15; N -0.53 2.42 -3.32; N 1.83 3.72 -0.17; Si 0.87 -2.35 -3.35"}, "saddle of the hop": {"energy_over_the_lowest_site_eV": 2.29, "nearest_neighbours_A": "1 N at 1.94, 1 Si at 2.36", "height_over_the_clean_slab's_outermost_atom_A": 1.46, "most_displaced_atom_of_the_slab": "Si, by 0.21 Å", "adatom's_Bader_charge_e": -0.15, "adatom's_Hirshfeld_moment_muB": 0.0, "highest_filled_and_lowest_empty_level_at_the_sampled_k_points_from_the_vacuum_eV": {"r²SCAN+rVV10": [-5.68, -3.63], "HSE06+D3(BJ)": [-6.2, -3.28]}, "adatom's_rough_share_of_the_motion_along_the_path": 0.84, "atoms_around_the_adatom_A": "Pt 0.00 0.00 0.00; N -0.41 0.46 -1.84; Si -1.24 -0.98 -1.76; N -0.34 -2.46 -1.57; Si 1.36 -2.34 -1.86; Si 0.21 1.29 -3.16; N 1.80 -1.32 -3.16; N 1.91 1.45 -3.13; N -2.28 -1.04 -3.12; N 3.82 0.03 -1.67"}, "other site 1": {"energy_over_the_lowest_site_eV": 0.512, "nearest_neighbours_A": "1 N at 2.12, 1 N at 2.17, 1 Si at 2.28, 1 Si at 2.53", "height_over_the_clean_slab's_outermost_atom_A": 0.62, "most_displaced_atom_of_the_slab": "Si, by 0.34 Å", "adatom's_Bader_charge_e": -0.24, "adatom's_Hirshfeld_moment_muB": 0.0, "highest_filled_and_lowest_empty_level_at_the_sampled_k_points_from_the_vacuum_eV": {"r²SCAN+rVV10": [-5.8, -3.64]}, "atoms_around_the_adatom_A": "Pt 0.00 0.00 0.00; N 1.97 0.01 -0.78; N -1.98 0.46 -0.78; Si -0.29 -2.09 -0.88; Si 1.05 0.08 -2.30; N 0.04 -1.29 -2.43; N 0.09 1.54 -2.35; Si -1.62 1.33 -2.26; N -2.09 -2.31 -0.63; Si -2.91 -0.88 -1.04; N 0.38 -3.58 -0.84; Si 3.58 0.04 -1.03; Si 0.78 3.12 -2.26; N 0.31 3.90 -0.85"}}, "clean_surface": {"band_edges_on_a_Γ_centred_3x3_mesh_from_the_vacuum_eV": {"r²SCAN+rVV10": [-6.19, -3.34], "HSE06+D3(BJ)": [-6.75, -3.02]}, "the_same_at_the_k_points_of_the_adatom's_runs,_which_can_miss_the_edges": {"r²SCAN+rVV10": [-6.19, -3.35], "HSE06+D3(BJ)": [-6.75, -3.03]}}, "free_atom": {"moment_muB": {"r²SCAN+rVV10": 2.0, "rev-vdW-DF2": 2.0, "PBEsol": 2.0, "HSE06+D3(BJ)": 2.0}, "has_fractional_occupations_in": ["rev-vdW-DF2", "PBEsol"]}, "run_times": ["r²SCAN+rVV10 relaxation of a clean slab (123 atoms): 97 s on 16 vCPUs (AMD EPYC).", "search for sites and paths on the learned potential PET-MAD-S v1.6.0 (124 atoms): 487 s on 16 vCPUs (Intel Xeon).", "r²SCAN+rVV10 single points that steer the search in the DFT code, 9 runs (124 atoms): 92 to 635 s each on 16 vCPUs (AMD EPYC, Intel Xeon, Intel Xeon 6975P-C).", "search for sites and paths on the learned potential PET-MAD-S v1.6.0, corrected to the DFT points so far, 3 runs (124 atoms): 623 to 849 s each on 16 vCPUs (AMD EPYC, Intel Xeon).", "r²SCAN+rVV10 points that settle a minimum, and its search for lower states, in the DFT code, 2 runs (124 atoms): 690 to 1,024 s each on 16 vCPUs (Intel Xeon).", "r²SCAN+rVV10 points that settle a saddle, and its search for lower states, in the DFT code (124 atoms): 440 s on 16 vCPUs (AMD EPYC).", "r²SCAN+rVV10 single point of a clean slab, with the search for lower states, in the DFT code (123 atoms): 81 s on 16 vCPUs (AMD EPYC).", "r²SCAN+rVV10 states of a free atom in the DFT code (1 atoms): 323 s on 8 vCPUs (AMD EPYC).", "r²SCAN+rVV10 single point of a clean slab, for its band edges, in the DFT code (123 atoms): 9 s on one H200.", "r²SCAN+rVV10 single points for the adatom's vibrations in the DFT code, 2 runs (124 atoms): 220 to 255 s each on 16 vCPUs (Intel Xeon, Intel Xeon 6975P-C).", "rev-vdW-DF2 relaxation of a clean slab, 2 runs (123 atoms): 43 to 146 s each on 16 vCPUs (AMD EPYC).", "rev-vdW-DF2 single point of a clean slab, with the search for lower states, in the DFT code (123 atoms): 86 s on 16 vCPUs (AMD EPYC).", "rev-vdW-DF2 states of a free atom in the DFT code (1 atoms): 52 s on 8 vCPUs (AMD EPYC).", "rev-vdW-DF2 points that settle a minimum, and its search for lower states, in the DFT code (124 atoms): 405 s on 16 vCPUs (Intel Xeon).", "rev-vdW-DF2 points that settle a saddle, and its search for lower states, in the DFT code (124 atoms): 269 s on 16 vCPUs (AMD EPYC).", "PBEsol relaxation of a clean slab, 2 runs (123 atoms): 29 to 96 s each on 16 vCPUs (AMD EPYC).", "PBEsol single point of a clean slab, with the search for lower states, in the DFT code (123 atoms): 79 s on 16 vCPUs (AMD EPYC).", "PBEsol states of a free atom in the DFT code (1 atoms): 22 s on 8 vCPUs (AMD EPYC).", "PBEsol points that settle a minimum, and its search for lower states, in the DFT code (124 atoms): 189 s on 16 vCPUs (Intel Xeon).", "PBEsol points that settle a saddle, and its search for lower states, in the DFT code (124 atoms): 170 s on 16 vCPUs (AMD EPYC).", "HSE06+D3(BJ) single point of a clean slab, with the search for lower states, in the DFT code (123 atoms): 34 s on one H100.", "HSE06+D3(BJ) states of a free atom in the DFT code (1 atoms): 70 s on 8 vCPUs (AMD EPYC).", "HSE06+D3(BJ) single point of a clean slab, for its band edges, in the DFT code (123 atoms): 9 s on one H100.", "HSE06+D3(BJ) single points, with the search for lower states, in the DFT code (124 atoms): 49 s on one H100."]}